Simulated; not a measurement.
{"step": "NH3* → NH2* + H*", "covered_by": "Me-amd*, 5 in the cell, or 3.1 a nm²", "abbreviations": {"Me-amd": "N,N'-dimethylacetamidinate, C4H9N2"}, "face": "Ru(0001)", "about": "Part of a network of reactions for the thermal atomic layer deposition of Ru on itself. The slab was cut from the crystal at rev-vdW-DF2's lattice (a = 2.711, c = 4.276 Å), and is 6.4 Å thick, with its lowest 50% of atoms held. In rev-vdW-DF2's tests of this slab with Cl, CO and an adatom, a finer k-mesh than the energies' moved an energy of adsorption by up to 0.01 eV (0.5%), a wider cell (where the site was the same) by 0.01 eV (0.6%), and more held layers by 0.07 eV (3.3%), where the percentages are of those energies' mean size.", "method": "Plane-wave PAW DFT in our DFT code. rev-vdW-DF2 made the structures and vibrations, from starts that learned potentials proposed, and r²SCAN+rVV10, optB88-vdW and RPBE are single points on those structures. optB88-vdW is close kin to rev-vdW-DF2, so their agreement shows little. RPBE has no dispersion, so it binds large fragments too weakly, to the slab and to each other. A star marks what is adsorbed. Energies are electronic, with no zero-point energy unless they say so. PET-MAD ran with D3 dispersion. The slab is Ru100, with its lowest 50 atoms held, in a cell of 1.59 nm² by 25 Å, with a dipole correction. Its k-mesh is 2×2 shifted for structures and 3×3 shifted for energies, which are extrapolated from a Gaussian smearing of 0.2 eV. Each energy had a search for lower electronic states. rev-vdW-DF2's also tested for a magnet, and the other methods have spin only where it found one. In a bond or a structure the slab's atoms are marked (s) and the layer's (l), and z is from the slab's highest atom under the layer alone. Atoms count as bonded within 1.22 times the sum of their covalent radii plus 0.1 Å, and hollows of different stacking aren't told apart. Wavenumbers are with the slab held still, so by the reduced mass the stretch of a bond to one of its atoms is too low, by up to about half where that atom is much the lighter. The layer is held still too, so the stretch of a heavy atom's bond to one of its light atoms can be several times too low. The layer's copies are spectators, and whatever the equation names is added to them. Every structure has that same count, which stay whole on the slab but are arranged anew, and its energy is taken against the layer alone, as its own search arranged it, which needn't be the lowest way. What is added can squeeze the spectators into the rest of a small cell, which can cost more than on a wide face at this coverage. Only a metal atom that is added, bare or in a complex, may bond to spectators, and not if one of its ligands is their like. Any other bond to one counts as another species, and so as another step. Whether such a layer would form, or last at a process's temperature, isn't tested here. Each reactant and product is at its lowest found, in a cell of its own with the whole layer.", "the_layer_alone_in_rev-vdW-DF2": {"copies_by_their_bonds": {"N to 1 Ru (×2)": 3, "N to 1 Ru; N to 2 Ru": 2}}, "search": "The learned potential PET-MAD began 18 scans and 40 guesses with the bonds half made, tried tops in 112 further arrangements of the spectators, and refined the lowest. DFT tried 3 of its lowest paths, and a lower one may exist. Moves between sites, of the spectators too, are taken to be faster than the step.", "known_errors": ["Against 15 barriers of small molecules on Ru, Rh, Ir and NiAl, derived from measurements (three are those of functionals that match molecular beams, one of them RPBE), the mean absolute error was 0.41 eV (46% of the mean size) in rev-vdW-DF2, 0.50 (55%) in r²SCAN+rVV10, 0.35 (39%) in optB88-vdW and 0.16 (18%) in RPBE. On average rev-vdW-DF2 put the 7 from the gas 0.56 eV (77%) too low, the 5 splittings on the surface 0.29 eV (31%) too low and the 3 recombinations 0.28 eV (22%) too high. In rev-vdW-DF2, 29 differences between them of over 0.2 eV (0.87 on average) were 58% off, and 86% had the right sign. So rev-vdW-DF2 missed our pass mark (0.2 eV and 25%, with differences under 50% off and 85% right in sign). RPBE met it. Trends between faces are barely tested. No measured case had a halogen, a precursor or a large ligand, or was on Mo or a silicide.", "That check is of clean faces. Among spectators only two values were checked, water's binding among O on Ru and CO's barrier to burning among O on Rh (with 0.44 of a layer, against the measured 0.5), and the mean absolute error was 0.18 eV (20% of the mean size) in rev-vdW-DF2, 0.33 (37%) in r²SCAN+rVV10, 0.18 (21%) in optB88-vdW and 0.27 (30%) in RPBE. These are too few for a pass.", "A lower arrangement may exist. A fragment that is no step's reactant has seldom had such a start.", "Of 161 random states and tops on covered faces, a search twice as long from another seed found one lower by over 0.1 eV for 29 (18%), by 1.12 eV at most, and only a higher one for 25. It found one for 1 of the 2 that had none.", "In 14 random cases with no spin in the narrower cells, VASP's r²SCAN+rVV10 gave the saddles' heights over their two ends within 0.008 eV of this program's on average (1.0% of their mean size), and 0.04 eV at worst."], "outcome": "The top is a saddle that was converged on DFT's forces, with a negative curvature along its mode. DFT relaxations from its two sides gave the structures before and after it. Those could stop at 0.05 eV/Å, so either may be a shelf and no true minimum.", "top_above_the_reactants_eV": {"covered": {"rev-vdW-DF2": 1.19, "r²SCAN+rVV10": 1.3, "optB88-vdW": 1.19, "RPBE": 1.08, "range": "0.22 eV, 18% of their mean size (0.11 eV without RPBE)"}, "clean": {"rev-vdW-DF2": 1.21, "r²SCAN+rVV10": 1.24, "optB88-vdW": 1.27, "RPBE": 1.36}}, "top_above_the_free_molecule_eV": {"covered": {"rev-vdW-DF2": 0.65, "r²SCAN+rVV10": 0.59, "optB88-vdW": 0.66, "RPBE": 1.51, "range": "0.92 eV, 108% of their mean size (0.07 eV without RPBE)", "signs": "agree"}, "clean": {"rev-vdW-DF2": 0.03, "r²SCAN+rVV10": -0.06, "optB88-vdW": 0.1, "RPBE": 0.72}}, "top_above_the_products_eV": {"covered": {"rev-vdW-DF2": 1.64, "r²SCAN+rVV10": 1.79, "optB88-vdW": 1.65, "RPBE": 1.61, "range": "0.18 eV, 11% of their mean size (0.15 eV without RPBE)"}, "clean": {"rev-vdW-DF2": 1.39, "r²SCAN+rVV10": 1.48, "optB88-vdW": 1.39, "RPBE": 1.38}}, "reaction_energy_eV": {"covered": {"rev-vdW-DF2": -0.46, "r²SCAN+rVV10": -0.49, "optB88-vdW": -0.47, "RPBE": -0.53, "range": "0.07 eV, 14% of their mean size (0.03 eV without RPBE)", "signs": "agree"}, "clean": {"rev-vdW-DF2": -0.18, "r²SCAN+rVV10": -0.24, "optB88-vdW": -0.12, "RPBE": -0.01}}, "rise_of_the_top_from_the_clean_face_eV": {"rev-vdW-DF2": 0.62, "r²SCAN+rVV10": 0.66, "optB88-vdW": 0.56, "RPBE": 0.78, "range": "0.22 eV, 34% of their mean size (0.10 eV without RPBE)", "signs": "agree"}, "rates": {"about": "By transition-state theory, at kT/h over the highest in free energy of the top and the two sides, with no tunnelling, diffusion or count of equivalent paths. Where two fragments meet, a constant is per site, and is to be multiplied by both coverages. The adsorbate's atoms vibrate harmonically on a rigid slab, with imaginary modes and those under 50 cm⁻¹ raised to that, which understates the entropy of what is loosely bound. They leave out the layer's own vibrations and the entropy of its arrangements.", "°C": [200, 300, 400], "forward": {"rev-vdW-DF2_zero_point_change_to_the_top_eV": -0.23, "rev-vdW-DF2_prefactor_over_the_top_at_300_°C_per_s": "8.6e+12", "log10_rate_constant_per_s": {"rev-vdW-DF2": [2.7, 4.6, 5.9], "r²SCAN+rVV10": [1.5, 3.5, 5.0], "optB88-vdW": [2.7, 4.6, 5.9], "RPBE": [3.8, 5.5, 6.7], "range": [2.3, 2.0, 1.7], "range_without_RPBE": [1.2, 1.1, 0.9]}}, "backward": {"rev-vdW-DF2_zero_point_change_to_the_top_eV": -0.06, "rev-vdW-DF2_prefactor_over_the_top_at_300_°C_per_s": "2.2e+13", "log10_rate_constant_per_s": {"rev-vdW-DF2": [-3.6, -0.6, 1.6], "r²SCAN+rVV10": [-5.2, -1.9, 0.4], "optB88-vdW": [-3.7, -0.7, 1.5], "RPBE": [-3.2, -0.3, 1.8], "range": [2.0, 1.6, 1.4], "range_without_RPBE": [1.6, 1.3, 1.2]}}, "from_the_gas": {"about": "Of an ideal gas that is trapped at every collision, and then either leaves or takes this step, on 15 sites a nm². It assumes a free way to where the path begins, which may be a ready hole in the layer, so the real chance may be orders of magnitude lower.", "collisions_per_site_and_s_at_10_Pa": [20000.0, 18000.0, 16000.0], "log10_chance_per_collision_if_the_way_in_is_free": {"rev-vdW-DF2": [-8.9, -7.8, -7.0], "r²SCAN+rVV10": [-8.3, -7.3, -6.6], "optB88-vdW": [-9.1, -8.0, -7.1], "RPBE": [-18.0, -15.3, -13.4], "range": [9.7, 8.0, 6.8], "range_without_RPBE": [0.8, 0.7, 0.5]}}}, "in_rev-vdW-DF2": {"apart": {"NH3*": "N to 1 Ru", "H*": "H to 3 Ru", "NH2*": "N to 2 Ru"}, "along_the_path": {"before": {"eV_against_the_top_on_the_structures_mesh": -0.93, "parting_N1–H2_Å": 1.03, "bonded": "N to 1 Ru"}, "top": {"eV_against_the_top_on_the_structures_mesh": 0.0, "parting_N1–H2_Å": 1.4, "bonded": "N to 2 Ru; H to 1 Ru"}, "after": {"eV_against_the_top_on_the_structures_mesh": -1.35, "parting_N1–H2_Å": 2.5, "bonded": "N to 2 Ru; H to 3 Ru"}}, "at_the_top": {"bonds_to_the_slab_Å": {"N1–Ru(s)": [2.18, 2.43], "H2–Ru(s)": [1.82]}, "own_bonds_Å": {"N1–H3": 1.03, "N1–H4": 1.03}, "bader_charge_e": -0.23, "bader_charges_e": {"N1": -1.01, "H2": 0.09, "H3": 0.34, "H4": 0.36}, "work_function_eV": {"the_layer_alone": 2.63, "with_it": 2.6}, "wavenumbers_cm-1": "1260i 155 212 351 453 547 695 847 1358 1482 3290 3389", "to_the_nearest_spectators_Å": ["H3–H(l) 1.83", "H4–H(l) 2.07", "N1–H(l) 2.76"], "structure_Å": "N1 0.00 0.00 1.80; H2 -0.33 1.26 1.29; H3 -0.73 0.05 2.53; H4 0.91 -0.15 2.26; Ru(s) -0.46 -1.03 -0.05; Ru(s) 0.84 1.25 -0.10; H(l) -2.41 -0.32 3.16; H(l) 2.79 -0.57 3.00; H(l) -0.61 -2.25 3.28"}}, "notes": ["Some of the clean face's values are from a cell of another width.", "In RPBE the reactant lies above the free molecule at this structure, so barriers and rates from that state mean little there."], "run_times": ["a search for a fragment's layers with the learned potential PET-MAD (220 atoms): 5,787 s on 16 vCPUs (AMD EPYC).", "anneals by molecular dynamics, and relaxations with a learned potential, and not DFT (175 atoms): 136 s on one shared H100.", "relaxations with a learned potential, and not DFT (175 atoms): 3 s on one shared H100.", "rev-vdW-DF2 relaxation of a slab in our DFT code, 4 runs (175 atoms): 212 to 501 s each on 16 vCPUs (AMD EPYC).", "rev-vdW-DF2 single point on a slab in our DFT code, with a search for lower electronic states, 3 runs (175 to 179 atoms): 58 to 1,745 s each on 16 vCPUs (AMD EPYC, Intel Xeon).", "a search for a fragment's poses with the learned potential PET-MAD (104 atoms): 155 s on 16 vCPUs (Intel Xeon).", "a search for a step's saddles with the learned potential PET-MAD, 2 runs (104 to 179 atoms): 928 to 5,694 s each on 16 vCPUs (AMD EPYC, Intel Xeon).", "a search for a fragment's poses among spectators with the learned potential PET-MAD (179 atoms): 1,961 s on 16 vCPUs (Intel Xeon).", "rev-vdW-DF2 search for a saddle and its ends in our DFT code, with the learned potential PET-MAD choosing the steps (179 atoms): 1,992 s on 16 vCPUs (AMD EPYC).", "r²SCAN+rVV10 single point on a slab in our DFT code, with a search for lower electronic states, 2 runs (175 to 179 atoms): 311 to 442 s each on 16 vCPUs (AMD EPYC).", "optB88-vdW single point on a slab in our DFT code, with a search for lower electronic states, 2 runs (175 to 179 atoms): 117 to 435 s each on 16 vCPUs (AMD EPYC, Intel Xeon).", "RPBE single point on a slab in our DFT code, with a search for lower electronic states, 2 runs (175 to 179 atoms): 86 to 152 s each on 16 vCPUs (AMD EPYC, Intel Xeon).", "rev-vdW-DF2 force constants of an adsorbate by finite differences in our DFT code (179 atoms): 2,666 s on 16 vCPUs (Intel Xeon)."]}